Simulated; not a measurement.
{"material": "amorphous SiO₂/largely crystalline HfO₂ with an oxide layer of 75% Zr and 25% Gd", "family": "dipole layers between amorphous silica and largely crystalline hafnia", "design": {"dopant": "Gd", "codopant": "Zr", "share": 75}, "added_cations_1e14_per_cm2": {"Gd": 1.81, "Zr": 5.44}, "method": "Learned potentials made this structure. NEP89 quenched the two films, and PET-MAD relaxed them, and then, with every mass set to 25 u, melted the middle of the stack at 5000 K, held it at 3200 K for 4.5 ps, cooled it to 1400 K in 9 ps and then to 100 K, and relaxed it. r²SCAN in VASP at 420 eV (PAW, Γ point, dipole correction) then relaxed it for up to 12 steps, towards 0.12 eV/Å. Atoms tagged 0 stayed where the potentials put them, and those tagged 2 moved as one body. A threshold shift is the vacuum step of a blank, which is the same stack with a layer of HfO₂, less this stack's. The learned potential is poor for open 4f shells, so it melted Y in place of Gd, and only the DFT relaxation tells the two apart. There Gd is trivalent, with its 4f electrons held in the core, so their levels are left out of the gap. Our DFT code has no PAW file of Eu, Gd or Yb with 4f in the core, so VASP calculated these cells. The undoped ones are our DFT code's.", "check_against_measurements": "This method missed its check: for six elements, differences between mean shifts were 0.32 V off, where 0.25 was allowed and predicting no change gives 0.44. That supports a large change's direction, and not its size. The other quantities are unchecked. Measured with Gd alone, in other stacks: about −0.35 V from a cap of unknown dose, though +0.11 V without the gate's silicon overlayer (Caraveo-Frescas et al., Applied Physics Letters, 2012). No measured shift was compared for Zr.", "limits": "There is no silicon channel, gate metal or fixed charge, and the layer was put at the interface by hand. The potentials have no explicit long-range electrostatics. PET-MAD's energies favour large dipoles more than r²SCAN's do, so it probably exaggerates differences between layers. The slab's free faces can set its gap. The melt's height is fixed by an assumed volume for each oxide, which the added thickness mostly repeats.", "note": "This is one small glass. Its step scatters from glass to glass by 0.6 to 1.2 V, depending on the layer, so only the mean of many is a prediction. A state's shares are of its weight inside VASP's PAW spheres, and another division would give other shares.", "zero_of_the_shifts": "The blank only adds HfO₂ to HfO₂, which should shift nothing, yet its vacuum step lies 0.26 ± 0.05 V from that of the stack with no layer, for an unknown cause. So the zero of these shifts is unsure by about that much, and those from the blank were mostly more negative than the measured ones. This layer's mean shift is negative from the blank and positive from the stack with no layer, so the calculation doesn't show which way it moves a threshold.", "threshold_shift_of_all_cells_V": {"mean": -0.094, "standard_error": 0.072, "cells": 128, "mean_from_the_stack_with_no_layer": 0.171}, "r2SCAN": {"vacuum_step_hafnia_less_silica_eV": -1.798, "slab_gap_eV": 3.946, "highest_filled_state_shares": {"Si": 0.0, "O": 0.95, "Hf": 0.0, "Gd": 0.0, "Zr": 0.04}, "lowest_empty_state_shares": {"Si": 0.0, "O": 0.14, "Hf": 0.77, "Gd": 0.0, "Zr": 0.09}, "threshold_shift_V": 0.182, "largest_force_left_eV_per_angstrom": 0.216, "dopants": {"Gd": {"effective_coordination_number": 5.34, "oxygen_bond_angstrom": 2.297, "share_of_its_oxygens_on_Si": 0.45, "share_of_its_oxygens_on_Hf": 0.73}, "Zr": {"effective_coordination_number": 5.48, "oxygen_bond_angstrom": 2.084, "share_of_its_oxygens_on_Si": 0.34, "share_of_its_oxygens_on_Hf": 0.62}}, "Si_O_Si_bridges": 42, "oxygens_on_one_Si": 12, "O_O_bonds": 0}, "structure_from_the_learned_potentials": {"cell_angstrom": [10.5, 10.5, 29.0], "elements": "Si O Si O O O O O O Si O O O O Si Si O Si O Si O O O O Si O Si Si O O Si O O Si Si Si O O O Si O Si O O O Si Si Si Si O O O O O O O O O O O Si Si O O Si O O Si O O O O Hf O O O O O O O O O O O Hf Hf Hf O Hf O O O O O Hf Hf O O Hf O Hf O O O Hf O O O O Hf Hf O O Hf O O O O Hf Hf O O Hf Hf O O Hf O O Hf O O O Hf Hf O O O Hf O Hf O Hf O O O Gd O O Zr O O O O O O O Zr Zr O Zr O Zr O Zr O Gd", "tags": "11101010110010101110000110000110000010011010110111100110111000100001110011112122211211121222111221212222121122212221211121121112211112211221222211111111111111111111111", "positions_angstrom": [[5.614, 0.446, 12.471], [10.465, 1.108, 10.445], [3.025, 9.444, 11.616], [9.895, 1.526, 6.124], [3.518, 2.658, 12.733], [2.95, 8.216, 5.402], [4.174, 0.058, 11.866], [3.954, 6.67, 8.827], [8.522, 2.791, 12.498], [9.435, 9.927, 14.234], [7.539, 0.433, 5.356], [5.524, 9.154, 5.327], [2.981, 8.314, 12.736], [8.316, 4.594, 7.768], [6.893, 9.042, 10.779], [4.426, 3.384, 8.65], [6.148, 3.8, 12.696], [7.204, 4.48, 8.95], [1.992, 2.574, 10.428], [0.412, 2.685, 6.667], [1.203, 8.597, 7.314], [1.874, 0.763, 8.292], [1.94, 2.366, 6.251], [7.039, 5.91, 9.718], [8.134, 6.354, 10.786], [10.326, 4.081, 6.102], [7.068, 9.426, 5.797], [8.041, 10.284, 8.397], [0.317, 2.795, 8.296], [5.678, 8.438, 9.904], [0.302, 0.553, 11.968], [9.375, 7.399, 7.348], [2.1, 6.208, 6.896], [9.219, 7.242, 5.73], [4.06, 9.236, 6.057], [2.875, 1.327, 7.102], [0.532, 1.565, 13.263], [3.12, 4.274, 8.322], [8.546, 5.795, 5.405], [7.141, 2.912, 11.678], [6.487, 9.57, 12.254], [1.636, 7.568, 6.124], [8.059, 7.946, 10.985], [5.764, 4.244, 8.297], [7.493, 3.46, 10.184], [3.187, 3.303, 11.275], [8.265, 1.59, 6.233], [4.285, 8.24, 9.092], [0.433, 6.697, 10.367], [4.461, 3.129, 10.252], [7.6, 10.21, 9.916], [0.289, 7.352, 5.197], [3.415, 0.221, 6.058], [9.565, 5.834, 10.289], [3.16, 8.857, 10.09], [9.588, 9.929, 8.061], [8.008, 5.858, 12.332], [2.885, 4.873, 11.55], [8.71, 0.78, 14.795], [7.849, 1.303, 7.811], [10.303, 8.498, 8.111], [2.657, 5.803, 8.371], [1.49, 5.947, 9.449], [7.112, 9.356, 7.429], [8.732, 4.411, 6.224], [4.313, 8.902, 7.608], [8.168, 8.371, 5.196], [1.039, 1.781, 9.372], [1.646, 10.244, 11.721], [0.093, 8.123, 9.659], [4.19, 2.051, 7.747], [7.878, 3.098, 5.731], [2.736, 9.857, 18.822], [6.827, 8.283, 19.432], [10.215, 4.784, 14.181], [1.514, 6.106, 17.196], [0.731, 4.162, 23.803], [1.898, 9.884, 16.942], [4.233, 4.163, 23.803], [0.732, 9.412, 23.804], [9.484, 1.753, 21.794], [4.29, 2.833, 19.905], [9.66, 10.028, 12.605], [7.733, 9.411, 23.803], [5.89, 9.922, 19.003], [1.223, 4.877, 15.578], [7.774, 7.936, 16.461], [4.234, 9.411, 23.803], [2.329, 6.079, 19.105], [5.984, 9.729, 21.984], [5.981, 1.756, 21.794], [9.484, 9.728, 21.983], [7.569, 0.631, 20.136], [5.892, 1.414, 18.309], [9.427, 4.722, 19.412], [2.482, 8.261, 23.374], [4.23, 6.971, 23.741], [8.231, 3.116, 19.792], [9.484, 3.012, 23.376], [2.748, 4.101, 18.38], [4.233, 5.596, 22.273], [7.735, 4.162, 23.804], [7.735, 6.97, 23.744], [4.234, 1.722, 23.75], [4.311, 2.834, 17.668], [2.483, 4.48, 21.985], [8.861, 4.945, 17.591], [5.518, 4.73, 15.142], [9.484, 4.476, 21.981], [5.983, 3.011, 23.377], [9.484, 8.26, 23.375], [6.552, 6.574, 17.397], [0.733, 6.97, 23.748], [4.234, 0.349, 22.278], [2.477, 7.007, 21.79], [0.7, 5.591, 20.088], [0.734, 1.721, 23.749], [4.262, 10.493, 20.167], [7.067, 4.608, 16.61], [0.931, 8.107, 16.638], [2.485, 1.759, 21.796], [6.358, 1.52, 11.524], [9.478, 1.45, 19.596], [2.483, 3.013, 23.378], [8.901, 1.282, 17.717], [1.844, 8.04, 18.738], [2.214, 2.501, 19.797], [5.984, 4.479, 21.985], [5.984, 7.004, 21.792], [6.297, 2.55, 19.916], [9.564, 8.007, 17.193], [0.907, 0.612, 20.014], [5.964, 4.152, 18.368], [7.734, 0.346, 22.276], [0.733, 5.598, 22.274], [0.264, 3.078, 19.442], [0.956, 6.964, 14.903], [7.733, 1.72, 23.746], [0.735, 0.348, 22.277], [6.97, 9.753, 16.894], [7.735, 5.595, 22.274], [9.486, 7.004, 21.792], [5.983, 8.261, 23.374], [2.484, 9.732, 21.986], [0.797, 6.805, 11.949], [4.38, 9.145, 18.025], [1.661, 1.036, 15.459], [0.635, 2.896, 15.705], [8.535, 8.599, 14.554], [7.451, 1.242, 16.409], [7.702, 6.25, 15.119], [5.904, 2.629, 16.256], [0.33, 9.694, 15.03], [3.413, 2.403, 15.805], [2.789, 4.953, 14.462], [5.555, 1.06, 13.978], [8.179, 3.185, 15.593], [4.711, 2.924, 14.332], [6.354, 5.655, 13.567], [4.193, 6.032, 19.966], [9.57, 2.849, 14.177], [4.813, 6.538, 12.953], [6.122, 6.471, 19.422], [2.835, 1.43, 18.25], [2.794, 6.315, 12.908], [7.762, 5.634, 20.174], [9.679, 6.807, 13.588]]}, "structure_after_r2SCAN": {"cell_angstrom": [10.5, 10.5, 29.0], "elements": "Si O Si O O O O O O Si O O O O Si Si O Si O Si O O O O Si O Si Si O O Si O O Si Si Si O O O Si O Si O O O Si Si Si Si O O O O O O O O O O O Si Si O O Si O O Si O O O O Hf O O O O O O O O O O O Hf Hf Hf O Hf O O O O O Hf Hf O O Hf O Hf O O O Hf O O O O Hf Hf O O Hf O O O O Hf Hf O O Hf Hf O O Hf O O Hf O O O Hf Hf O O O Hf O Hf O Hf O O O Gd O O Zr O O O O O O O Zr Zr O Zr O Zr O Zr O Gd", "tags": "11101010110010101110000110000110000010011010110111100110111000100001110011112122211211121222111221212222121122212221211121121112211112211221222211111111111111111111111", "positions_angstrom": [[5.672, 0.307, 12.497], [10.433, 0.968, 10.33], [3.043, 9.334, 11.624], [9.895, 1.526, 6.124], [3.494, 2.422, 12.588], [2.95, 8.216, 5.402], [4.182, -0.118, 12.084], [3.954, 6.67, 8.827], [8.525, 2.633, 12.362], [9.344, 9.632, 14.004], [7.539, 0.433, 5.356], [5.524, 9.154, 5.327], [2.901, 8.182, 12.71], [8.316, 4.594, 7.768], [6.954, 8.971, 10.734], [4.426, 3.384, 8.65], [6.144, 3.72, 12.521], [7.211, 4.415, 8.933], [1.928, 2.51, 10.403], [0.412, 2.685, 6.667], [1.203, 8.597, 7.314], [1.874, 0.763, 8.292], [1.94, 2.366, 6.251], [7.032, 5.8, 9.768], [8.204, 6.281, 10.726], [10.326, 4.081, 6.102], [7.068, 9.426, 5.797], [8.041, 10.284, 8.397], [0.317, 2.795, 8.296], [5.749, 8.378, 9.846], [0.26, 0.334, 11.804], [9.375, 7.399, 7.348], [2.1, 6.208, 6.896], [9.219, 7.242, 5.73], [4.06, 9.236, 6.057], [2.875, 1.327, 7.102], [0.498, 1.328, 13.099], [3.12, 4.274, 8.322], [8.546, 5.795, 5.405], [7.128, 2.768, 11.57], [6.54, 9.446, 12.224], [1.636, 7.568, 6.124], [8.1, 7.865, 10.916], [5.764, 4.244, 8.297], [7.485, 3.303, 10.08], [3.13, 3.212, 11.225], [8.265, 1.59, 6.233], [4.336, 8.218, 9.071], [0.433, 6.67, 10.342], [4.433, 3.102, 10.237], [7.636, 10.183, 9.922], [0.289, 7.352, 5.197], [3.415, 0.221, 6.058], [9.594, 5.788, 10.122], [3.256, 8.851, 10.092], [9.588, 9.929, 8.061], [8.14, 5.733, 12.251], [2.786, 4.741, 11.603], [8.71, 0.533, 14.514], [7.849, 1.303, 7.811], [10.303, 8.498, 8.111], [2.657, 5.803, 8.371], [1.538, 5.948, 9.477], [7.112, 9.356, 7.429], [8.732, 4.411, 6.224], [4.313, 8.902, 7.608], [8.168, 8.371, 5.196], [1.003, 1.733, 9.335], [1.67, 10.136, 11.622], [0.113, 8.114, 9.656], [4.19, 2.051, 7.747], [7.878, 3.098, 5.731], [2.785, 9.461, 18.436], [7.08, 7.878, 18.611], [10.358, 4.493, 14.219], [1.485, 5.823, 16.948], [0.688, 3.67, 23.255], [2.135, 9.432, 16.502], [4.189, 3.671, 23.256], [0.689, 8.92, 23.256], [9.441, 1.261, 21.246], [4.176, 2.503, 19.462], [9.632, 9.782, 12.386], [7.689, 8.918, 23.255], [5.973, 9.512, 18.475], [1.402, 4.373, 15.528], [7.69, 7.644, 16.322], [4.19, 8.919, 23.256], [2.273, 5.816, 18.803], [5.94, 9.236, 21.436], [5.938, 1.263, 21.246], [9.44, 9.236, 21.435], [7.519, 0.129, 19.626], [5.798, 1.053, 17.83], [9.371, 4.263, 18.984], [2.438, 7.769, 22.826], [4.186, 6.479, 23.193], [8.15, 2.658, 19.329], [9.44, 2.519, 22.828], [2.605, 3.748, 17.845], [4.19, 5.104, 21.726], [7.691, 3.67, 23.256], [7.692, 6.478, 23.196], [4.191, 1.229, 23.203], [4.212, 2.537, 17.326], [2.439, 3.988, 21.437], [8.853, 4.625, 17.2], [5.521, 4.665, 14.875], [9.44, 3.983, 21.433], [5.94, 2.519, 22.829], [9.44, 7.768, 22.827], [6.378, 6.185, 16.966], [0.689, 6.477, 23.2], [4.191, -0.143, 21.73], [2.434, 6.515, 21.242], [0.653, 5.108, 19.627], [0.69, 1.228, 23.202], [4.294, 10.189, 19.671], [7.021, 4.32, 16.288], [1.005, 7.768, 16.321], [2.441, 1.266, 21.248], [6.292, 1.392, 11.476], [9.383, 0.995, 19.034], [2.439, 2.521, 22.83], [8.709, 0.854, 17.236], [1.729, 7.746, 18.464], [2.097, 2.09, 19.324], [5.941, 3.987, 21.438], [5.94, 6.512, 21.244], [6.209, 2.174, 19.444], [9.6, 7.602, 16.718], [0.85, 0.179, 19.512], [5.932, 3.854, 18.091], [7.691, -0.146, 21.728], [0.689, 5.106, 21.726], [0.17, 2.624, 18.918], [1.327, 6.613, 14.642], [7.689, 1.228, 23.198], [0.691, -0.144, 21.729], [6.753, 9.46, 16.482], [7.692, 5.103, 21.726], [9.443, 6.512, 21.244], [5.939, 7.769, 22.826], [2.44, 9.24, 21.439], [0.734, 6.696, 11.933], [4.402, 8.423, 17.905], [1.75, 0.637, 15.026], [0.677, 2.46, 15.555], [8.358, 8.383, 14.36], [7.181, 0.981, 15.891], [7.751, 6.0, 14.927], [5.796, 2.571, 15.968], [0.257, 9.253, 14.745], [3.407, 2.051, 15.5], [2.961, 4.502, 14.385], [5.74, 0.935, 13.995], [8.078, 2.869, 15.296], [4.619, 2.949, 14.131], [6.368, 5.597, 13.342], [4.154, 5.571, 19.526], [9.597, 2.593, 14.031], [4.741, 6.431, 12.872], [6.061, 6.092, 18.952], [2.788, 1.033, 17.836], [2.719, 6.196, 12.963], [7.702, 5.221, 19.676], [9.732, 6.558, 13.683]]}, "run_times": ["melt and quench of 2 cells with the learned potential PET-MAD, 64 runs (167 atoms): 2,199 to 8,080 s each on 4 vCPUs (AMD EPYC, Intel Xeon).", "r²SCAN relaxation in VASP, 128 runs (167 atoms): 835 to 5,429 s each on 16 vCPUs (AMD EPYC, Intel Xeon).", "HSE06 single point in VASP, 4 runs (167 atoms): 1,705 to 3,071 s each on 16 vCPUs (AMD EPYC, Intel Xeon)."]}